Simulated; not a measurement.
{"formula": "C18H15BrNO3P", "space_group": "P-1", "property": "band gap", "method": {"name": "HSE06, without phonons or spin–orbit coupling, but for the values that name the coupling", "program": "dft", "known_error": "In our tests on crystals of molecules or rare-gas atoms, HSE06's gap was 2 to 4.6 eV narrower than our G₀W₀'s and 3.8 narrower than one measured band gap, though 0.3 above one edge of absorption."}, "notes": ["HSE06's band edges were sought on its k-mesh, at points where the ground state's bands lie at or near their edges, and where its own levels pointed to a narrower gap. So a place that symmetry doesn't fix is usually taken from those bands, and is only rough.", "Coordinates of k are in the reciprocal axes of the conventional cell."], "structure": {"cell": {"a": 9.916, "b": 10.205, "c": 10.377, "alpha": 107.61, "beta": 96.09, "gamma": 117.84}, "sites": [["C", "2i", -0.0096, 0.3197, 0.0605], ["C", "2i", 0.0106, 0.39, 0.2039], ["C", "2i", 0.0648, 0.1944, 0.6314], ["C", "2i", 0.1052, 0.4074, 0.0049], ["C", "2i", 0.1406, 0.5413, 0.2916], ["C", "2i", 0.1465, 0.3507, 0.6363], ["C", "2i", 0.1471, 0.135, 0.6869], ["C", "2i", 0.2368, 0.5597, 0.0893], ["C", "2i", 0.2508, 0.2231, 0.2282], ["C", "2i", 0.2556, 0.6271, 0.2338], ["C", "2i", 0.2758, 0.1717, 0.333], ["C", "2i", 0.2963, 0.1822, 0.107], ["C", "2i", 0.3108, 0.4496, 0.6987], ["C", "2i", 0.3111, 0.2349, 0.7462], ["C", "2i", 0.3459, 0.0795, 0.3181], ["C", "2i", 0.3687, 0.0925, 0.0914], ["C", "2i", 0.3947, 0.392, 0.7545], ["C", "2i", 0.3923, 0.0421, 0.1972], ["H", "2i", 0.0634, 0.8815, 0.416], ["H", "2i", 0.1109, 0.7999, 1.0053], ["H", "2i", 0.0821, 0.3954, 0.5916], ["H", "2i", 0.0913, 0.3564, 0.8929], ["H", "2i", 0.0865, 0.0139, 0.6847], ["H", "2i", 0.1559, 0.5924, 0.404], ["H", "2i", 0.196, 0.2944, 0.2406], ["H", "2i", 0.2407, 0.2029, 0.4277], ["H", "2i", 0.2756, 0.2203, 0.024], ["H", "2i", 0.3233, 0.6248, 0.0419], ["H", "2i", 0.3746, 0.5719, 0.7039], ["H", "2i", 0.3613, 0.0377, 0.3995], ["H", "2i", 0.379, 0.8231, 0.4259], ["H", "2i", 0.4055, 0.06, -0.0016], ["H", "2i", 0.5226, 0.4669, 0.803], ["P", "2i", 0.4667, 0.0888, 0.7097], ["O", "2i", 0.353, 0.9466, 0.5791], ["O", "2i", 0.3946, 0.1767, 0.8049], ["O", "2i", 0.4617, 0.9488, 0.1718], ["N", "2i", 0.3881, 0.7775, 0.3269], ["Br", "2i", 0.1387, 0.7298, 0.7139]], "relaxed_in": "r²SCAN+rVV10", "starting_structure": "a measured one from the Crystallography Open Database"}, "values": {"band_gap_eV": 4.75, "gap_type": "indirect, but nearly direct", "valence_top_at": "zone-boundary point k = (0, 0.5, 0)", "conduction_bottom_at": "near k = (0.1, 0.24, 0.35)", "least_direct_gap_eV": 4.77, "least_direct_gap_at": "near k = (0.03, 0.33, 0.27)", "band_gap_with_spin_orbit_eV": 4.75}, "ground_state": {"method": "r²SCAN+rVV10", "program": "dft", "energy_above_hull_meV_per_atom": 218, "band_gap_eV": 3.94, "magnetic_order": "none"}, "notes_on_the_results": {"notes": ["At their nearest, the two edges' k-points lie 0.24 Å⁻¹ apart.", "Spin–orbit coupling doesn't change the gap in r²SCAN on this structure, and so is taken not to change HSE06's.", "The remaining notes are on the crystal's structure and ground state.", "Its volume ends 7% smaller than in the measured structure from which it began. The calculation leaves out thermal and zero-point expansion."]}, "run_times": {"this_property": ["HSE06 single point with band energies (78 atoms, 8 k-points, bands at 6 k-points): 2.1 min on 32 vCPUs (Intel Xeon).", "r²SCAN single point, 2 runs (78 atoms): 27 s (18 k-points) and 63 s (4×4×4 k-mesh) on 16 vCPUs (Intel Xeon).", "r²SCAN single point with band energies, 3 runs (78 atoms, 18 k-points): from 38 s (bands at 30 k-points) to 81 s (bands at 68 k-points) on 16 vCPUs (Intel Xeon), summing to 2.8 min.", "r²SCAN+SOC single point with band energies (78 atoms, 18 k-points, with a search for the band edges over many further k-points): 91 s on 16 vCPUs (Intel Xeon).", "Together these used 2.7 vCPU-hours.", "Of these, the runs added for a study of the band edges with spin–orbit coupling (methods run: r²SCAN, r²SCAN+SOC) used 93 vCPU-minutes.", "A calculation may also rest on runs that weren't added for it."]}}